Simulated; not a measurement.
{"formula": "Rb2BaCdAs2", "space_group": "Pmc2_1", "property": "electric field gradients and quadrupole couplings", "method": {"name": "r²SCAN+rVV10", "program": "dft", "known_error": "In our tests on 74 crystals, 83 quadrupole couplings of various elements lay typically 10% from the measured ones, and within 25% four times in five, though small ones can be far off."}, "notes": ["The gradients are for atoms at rest. Vzz is the tensor's principal value of largest size. A coupling is the size of eQVzz/h, for the isotope's tabulated quadrupole moment Q (Stone, IAEA, INDC(NDS)-0833, 2021). A site's number counts its element's sites in the structure's order."], "caution": "Some of these results are doubtful; see the notes after them.", "values": {"sites": {"Rb1": {"Vzz_1e21_V_per_m2": -4.75, "asymmetry": 0.51, "isotope": "87Rb", "quadrupole_coupling_size_MHz": 15.3, "highest_NQR_line_MHz": 7.99}, "Rb2": {"Vzz_1e21_V_per_m2": 5.54, "asymmetry": 0.46, "isotope": "87Rb", "quadrupole_coupling_size_MHz": 17.9, "highest_NQR_line_MHz": 9.26}, "Ba": {"Vzz_1e21_V_per_m2": 7.31, "asymmetry": 0.21, "isotope": "137Ba", "quadrupole_coupling_size_MHz": 41.7, "highest_NQR_line_MHz": 21.0}, "Cd": {"Vzz_1e21_V_per_m2": -5.03, "asymmetry": 0.8}, "As1": {"Vzz_1e21_V_per_m2": -15.1, "asymmetry": 0.88, "Vzz_axis": "at 88° to its shortest bond (to Cd)", "isotope": "75As", "quadrupole_coupling_size_MHz": 113, "highest_NQR_line_MHz": 63.5}, "As2": {"Vzz_1e21_V_per_m2": -16.1, "asymmetry": 0.99, "isotope": "75As", "quadrupole_coupling_size_MHz": 121, "highest_NQR_line_MHz": 69.8}}}, "structure": {"cell": {"a": 4.832, "b": 9.694, "c": 8.145}, "sites": [["Rb", "2a", 0, 0.1632, 0], ["Rb", "2b", 0.5, 0.0767, 0.3206], ["Ba", "2a", 0, 0.4477, 0.3415], ["Cd", "2b", 0.5, 0.3249, 0.6819], ["As", "2a", 0, 0.1893, 0.5982], ["As", "2b", 0.5, 0.3974, 0.0463]], "relaxed_in": "r²SCAN+rVV10", "starting_structure": "a calculated one from the Alexandria database"}, "ground_state": {"method": "r²SCAN+rVV10", "program": "dft", "energy_above_hull_meV_per_atom": 2, "magnetic_order": "none"}, "notes_on_the_results": {"notes": ["By Löwdin's projections, As1's p orbital along the axis of Vzz holds 1.62 electrons, and the two across it 1.47 each on average; As2's p orbital along the axis of Vzz holds 1.51 electrons, and the two across it 1.41 each on average. These counts move charge from anions to cations, so they compare only between sites with like neighbours, and to about 0.03 electron. In our tests an imbalance of under 0.2 electron followed the gradient poorly.", "Where the asymmetry is near 1, Vzz's sign and axis say little.", "The remaining notes are on the crystal's structure and ground state.", "At its size, the gap in r²SCAN+rVV10 is typically 20 to 40% too narrow, by our tests, and can be under half the real one."]}, "run_times": {"this_property": ["r²SCAN+rVV10 single point with electric field gradients (12 atoms, 108 k-points): 2.1 min on 4 vCPUs (Intel Xeon).", "r²SCAN+rVV10 single point (12 atoms, 108 k-points): 3.0 min on 4 vCPUs (Intel Xeon).", "Together these used 21 vCPU-minutes."]}}